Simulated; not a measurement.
{"series": "A free film of polar orthorhombic (Pca2₁) Hf0.5Zr0.5O2 with (101) faces, 8 layers of cations thick, at -3% biaxial strain", "what_changes": "what cancels the polarisation's bound charge", "about": "These values are gathered from the members' own records, and the series may have further members that aren't given here. A pair of members is compared in the methods that have both. The methods disagree on it if two put it in opposite orders, each by more than any stated margin, and it's otherwise too close to tell if one is within that margin. Signs are counted likewise. A percentage is null where the mean size is within the margin. Agreement between methods doesn't show that they're right.", "quantities": [{"quantity": "the film's gap, in eV", "methods_and_checks": [{"for": ["nothing"], "about": "Single points, in VASP unless another code is named, on r²SCAN+rVV10 structures that the learned potential PET-MAD searched, at 0 K with static nuclei. One-shot HSE06 is HSE06's energy and levels on r²SCAN+rVV10's orbitals, without self-consistency. The crystals' ionisation energies in HSE06, one-shot or self-consistent, against 9 from photoemission on oxides and GaN: 7% off on average (our mark is 10%), and 3 are too large in size; the changes between them are 71% off (mark 50%), and 24 of 27 go the right way. This missed our marks. A search with twice the effort, from another seed, found a lower form, by over 0.02 J/m², in 0 of 40 bare films that keep their phase. The largest gain was 0.00 J/m², or 0% of their mean surface energy. The records give the forms so found, but a film with no such start may have missed as much. One-shot gaps are wider than self-consistent ones by 10% in TiO2, 32% in CeO2, and within 5% of them in our other compounds that had both."}, {"for": ["1 × (OH⁻ added on the polarisation's positive face and H⁺ added on its negative one)"], "about": "Single points, in VASP unless another code is named, on r²SCAN+rVV10 structures that the learned potential PET-MAD searched, at 0 K with static nuclei. One-shot HSE06 is HSE06's energy and levels on r²SCAN+rVV10's orbitals, without self-consistency. The crystals' ionisation energies in HSE06, one-shot or self-consistent, against 9 from photoemission on oxides and GaN: 7% off on average (our mark is 10%), and 3 are too large in size; the changes between them are 71% off (mark 50%), and 24 of 27 go the right way. This missed our marks. A search with twice the effort, from another seed, found a lower form, by over 0.02 J/m², in 3 of 34 films with an ending or moved ions that keep their phase. The largest gain was 0.09 J/m², or 8% of their mean surface energy. The records give the forms so found, but a film with no such start may have missed as much. With hydrogen on the faces, the levels depend on which of several nearly tied arrangements is lowest. In 33 of our first 94 watered films with several forms, those within 0.1 eV of each other differed by over 0.5 eV in the vacuum's step, and by up to 1.9 eV, or 30% of an ionisation energy. One-shot gaps are wider than self-consistent ones by 10% in TiO2, 32% in CeO2, and within 5% of them in our other compounds that had both."}], "members": [{"member": "nothing", "note": "A film that we count as having left this phase is 0.17 J/m² lower in r²SCAN+rVV10. Its faces have over 11 μC/cm² of uncancelled charge. Any faces with which it leaves its phase are passed over, so its faces needn't be those that it has at other thicknesses.", "r²SCAN+rVV10": 2.62, "one-shot HSE06": 3.82, "HSE06": 3.54}, {"member": "1 × (OH⁻ added on the polarisation's positive face and H⁺ added on its negative one)", "note": "The bare film that its change counts from is only metastable, 0.17 J/m² over one that has left the phase, in r²SCAN+rVV10.", "r²SCAN+rVV10": 4.15, "one-shot HSE06": 5.35, "HSE06": 5.3}], "agreement": {"margin": 0.05, "all methods": {"on_each_member's_sign": {"agree": 2, "disagree": 0}, "on_each_pair's_order": {"agree": 1, "disagree": 0}}, "one-shot HSE06 against r²SCAN+rVV10": {"on_each_member's_sign": {"agree": 2, "disagree": 0}, "on_each_pair's_order": {"agree": 1, "disagree": 0}, "mean_difference": 1.2, "mean_absolute_difference_as_percent_of_the_mean_size": 35.5, "mean_absolute_difference_in_changes_between_members_as_percent_of_their_mean_size": 0.0}, "HSE06 against r²SCAN+rVV10": {"on_each_member's_sign": {"agree": 2, "disagree": 0}, "on_each_pair's_order": {"agree": 1, "disagree": 0}, "mean_difference": 1.03, "mean_absolute_difference_as_percent_of_the_mean_size": 30.6, "mean_absolute_difference_in_changes_between_members_as_percent_of_their_mean_size": 15.0}}}, {"quantity": "the vacuum's level beside the polarisation's negative face, over that beside its positive one, in eV", "methods_and_checks": [{"for": ["nothing"], "about": "Single points, in VASP unless another code is named, on r²SCAN+rVV10 structures that the learned potential PET-MAD searched, at 0 K with static nuclei. One-shot HSE06 is HSE06's energy and levels on r²SCAN+rVV10's orbitals, without self-consistency. It hasn't been checked against measurements. A search with twice the effort, from another seed, found a lower form, by over 0.02 J/m², in 0 of 40 bare films that keep their phase. The largest gain was 0.00 J/m², or 0% of their mean surface energy. The records give the forms so found, but a film with no such start may have missed as much."}, {"for": ["1 × (OH⁻ added on the polarisation's positive face and H⁺ added on its negative one)"], "about": "Single points, in VASP unless another code is named, on r²SCAN+rVV10 structures that the learned potential PET-MAD searched, at 0 K with static nuclei. One-shot HSE06 is HSE06's energy and levels on r²SCAN+rVV10's orbitals, without self-consistency. It hasn't been checked against measurements. A search with twice the effort, from another seed, found a lower form, by over 0.02 J/m², in 3 of 34 films with an ending or moved ions that keep their phase. The largest gain was 0.09 J/m², or 8% of their mean surface energy. The records give the forms so found, but a film with no such start may have missed as much. With hydrogen on the faces, the levels depend on which of several nearly tied arrangements is lowest. In 33 of our first 94 watered films with several forms, those within 0.1 eV of each other differed by over 0.5 eV in the vacuum's step, and by up to 1.9 eV, or 30% of an ionisation energy."}], "members": [{"member": "nothing", "note": "A film that we count as having left this phase is 0.17 J/m² lower in r²SCAN+rVV10. Its faces have over 11 μC/cm² of uncancelled charge. Any faces with which it leaves its phase are passed over, so its faces needn't be those that it has at other thicknesses.", "r²SCAN+rVV10": 2.49, "r²SCAN": 2.5, "PBEsol": 2.27, "LDA": 2.28}, {"member": "1 × (OH⁻ added on the polarisation's positive face and H⁺ added on its negative one)", "note": "The bare film that its change counts from is only metastable, 0.17 J/m² over one that has left the phase, in r²SCAN+rVV10.", "r²SCAN+rVV10": 0.0, "r²SCAN": -0.01, "PBEsol": 0.02, "LDA": 0.06}], "agreement": {"margin": 0.05, "all methods": {"on_each_member's_sign": {"agree": 1, "disagree": 0, "too_close_to_tell": 1}, "on_each_pair's_order": {"agree": 1, "disagree": 0}}, "r²SCAN against r²SCAN+rVV10": {"on_each_member's_sign": {"agree": 1, "disagree": 0, "too_close_to_tell": 1}, "on_each_pair's_order": {"agree": 1, "disagree": 0}, "mean_difference": 0.0, "mean_absolute_difference_as_percent_of_the_mean_size": 0.8, "mean_absolute_difference_in_changes_between_members_as_percent_of_their_mean_size": 0.8}, "PBEsol against r²SCAN+rVV10": {"on_each_member's_sign": {"agree": 1, "disagree": 0, "too_close_to_tell": 1}, "on_each_pair's_order": {"agree": 1, "disagree": 0}, "mean_difference": -0.1, "mean_absolute_difference_as_percent_of_the_mean_size": 9.6, "mean_absolute_difference_in_changes_between_members_as_percent_of_their_mean_size": 9.6}, "LDA against r²SCAN+rVV10": {"on_each_member's_sign": {"agree": 1, "disagree": 0, "too_close_to_tell": 1}, "on_each_pair's_order": {"agree": 1, "disagree": 0}, "mean_difference": -0.075, "mean_absolute_difference_as_percent_of_the_mean_size": 10.8, "mean_absolute_difference_in_changes_between_members_as_percent_of_their_mean_size": 10.8}}}, {"quantity": "the polar shift in the film's middle, as a percentage of the crystal's", "methods_and_checks": [{"for": ["nothing"], "about": "Single points, in VASP unless another code is named, on r²SCAN+rVV10 structures that the learned potential PET-MAD searched, at 0 K with static nuclei. One-shot HSE06 is HSE06's energy and levels on r²SCAN+rVV10's orbitals, without self-consistency. It hasn't been checked against measurements. A search with twice the effort, from another seed, found a lower form, by over 0.02 J/m², in 0 of 40 bare films that keep their phase. The largest gain was 0.00 J/m², or 0% of their mean surface energy. The records give the forms so found, but a film with no such start may have missed as much."}, {"for": ["1 × (OH⁻ added on the polarisation's positive face and H⁺ added on its negative one)"], "about": "Single points, in VASP unless another code is named, on r²SCAN+rVV10 structures that the learned potential PET-MAD searched, at 0 K with static nuclei. One-shot HSE06 is HSE06's energy and levels on r²SCAN+rVV10's orbitals, without self-consistency. It hasn't been checked against measurements. A search with twice the effort, from another seed, found a lower form, by over 0.02 J/m², in 3 of 34 films with an ending or moved ions that keep their phase. The largest gain was 0.09 J/m², or 8% of their mean surface energy. The records give the forms so found, but a film with no such start may have missed as much. With hydrogen on the faces, the levels depend on which of several nearly tied arrangements is lowest. In 33 of our first 94 watered films with several forms, those within 0.1 eV of each other differed by over 0.5 eV in the vacuum's step, and by up to 1.9 eV, or 30% of an ionisation energy."}], "members": [{"member": "nothing", "note": "A film that we count as having left this phase is 0.17 J/m² lower in r²SCAN+rVV10. Its faces have over 11 μC/cm² of uncancelled charge. Any faces with which it leaves its phase are passed over, so its faces needn't be those that it has at other thicknesses.", "r²SCAN+rVV10": 60.0}, {"member": "1 × (OH⁻ added on the polarisation's positive face and H⁺ added on its negative one)", "note": "The bare film that its change counts from is only metastable, 0.17 J/m² over one that has left the phase, in r²SCAN+rVV10.", "r²SCAN+rVV10": 112.0}]}]}